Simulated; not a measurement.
{"formula": "BaGa4O7", "space_group": "Pmn2_1", "property": "spin–orbit splittings at the band edges", "method": {"name": "r²SCAN with spin–orbit coupling", "program": "dft", "known_error": "In our tests on 11 semiconductors with no atom heavier than tellurium, r²SCAN's split-off energies were typically 5% under the measured ones (in Carrier and Wei, arXiv:cond-mat/0403409), while its gaps are usually too narrow, and its spin splittings have had only one test against measurement (Sakano et al., arXiv:1205.3005)."}, "notes": ["The bands, and so the gap, were made self-consistent with spin–orbit coupling, with no atom moved.", "The remaining notes are on the crystal's structure and ground state.", "The gap in r²SCAN is typically 20 to 30% too narrow, by our tests."], "structure": {"cell": {"a": 13.109, "b": 5.237, "c": 4.985}, "sites": [["Ba", "2a", 0, 0.1772, 0], ["Ga", "4b", 0.1172, 0.6782, 0.4955], ["Ga", "4b", 0.249, 0.1871, 0.4841], ["O", "2a", 0, 0.8244, 0.3799], ["O", "4b", 0.1265, 0.7232, 0.8597], ["O", "4b", 0.1282, 0.3399, 0.4109], ["O", "4b", 0.2319, 0.8505, 0.3551]], "relaxed_in": "r²SCAN", "starting_structure": "a calculated one from the Alexandria database"}, "values": {"r²SCAN_gap_without_the_coupling_eV": 3.49, "r²SCAN_gap_with_the_coupling_eV": 3.49, "valence_top_at": "Γ", "conduction_bottom_at": "Γ", "valence_spin_splitting_meV": 0, "valence_spin_splitting_coefficient_α_eV_Å": "under 0.05", "conduction_spin_splitting_meV": 0, "conduction_spin_splitting_coefficient_α_eV_Å": "under 0.05"}, "ground_state": {"method": "r²SCAN", "program": "dft", "energy_above_hull_meV_per_atom": 37, "magnetic_order": "none"}, "notes_on_the_results": {"notes": ["Without the coupling, neither edge is a threefold level that lies clear of the other bands, so no split-off energy is given.", "Spins at the valence edge: the band's two branches lie within 1 meV of each other. Near Γ they have no splitting that is linear in k, or one with a coefficient under 0.05 eV Å.", "Spins at the conduction edge: the band's two branches lie within 1 meV of each other. Near Γ they have no splitting that is linear in k, or one with a coefficient under 0.05 eV Å.", "The remaining notes are on the crystal's structure and ground state.", "The crystal lies 37 meV per atom above another structure of this formula, one built by analogy with a form of BaFe₄O₇, in space group P6_3/m."]}, "run_times": {"this_property": ["r²SCAN+SOC single point with band energies (24 atoms, 32 k-points, with a search for the band edges over many further k-points): 75 s on 16 vCPUs (AMD EPYC)."]}}